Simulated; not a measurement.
{"formula": "CaLa2Pd9", "space_group": "R-3m", "property": "orbital make-up of the electronic states", "method": {"name": "r²SCAN, with Löwdin's projections of the states", "program": "our DFT code", "known_error": "In our tests on 61 crystals, our DFT code and VASP agreed within 0.05 eV on a centre and 1 point on a share nine times in ten, but another choice of orbitals often changes a share by 10 to 60% of itself, and typically moves a centre by 0.1 eV, or by 0.3 for an early metal's d and 0.7 for a metal's p."}, "notes": ["Our DFT code projects the states on free atoms' orbitals, made orthogonal by Löwdin's method, and our own script averages over energy, so counts and shares are approximate.", "A shell's centre is the mean energy of the middle 80% of its filled states, over all its element's atoms, and its marks are the means around their 10% and 90% points. Its count includes its share of the bonds, so a formally empty shell has one too.", "Energies are from the Fermi level, and states are counted down to −12 eV, or −17 for La 5d. A shell may have gaps between its marks, so its centre is a mean and needn't be a level. Weight in a distant band can pull a mark far out, and the centre too.", "Densities of states are of both spins, and are converged to about 5%, except beside narrow peaks and in dips. Those at the Fermi level are averaged over about 0.1 eV, so beside a steep edge they take in its tail.", "The rest of the states lies in shells that aren't named, such as most elements' outer s, or in no orbital, as between the atoms. Most metals' empty p shells aren't projected on, so their neighbours' counts and shares take in part of that weight.", "The empty d shell of Ca is projected on for the shares, and not for the counts.", "The d shells of Ca and La are wide enough to take in part of the neighbours' states, so their weight in the filled states and at the Fermi level can be too high.", "The f shell of La is empty in the free atom, so its count is mixed in from other states, and its weight in the filled states and at the Fermi level depends much on the projection."], "caution": "The crystal's structure or ground state is in some doubt; see the notes after the results.", "structure": {"cell": {"a": 5.397, "c": 27.116}, "sites": [["Ca", "3a", 0, 0, 0], ["La", "6c", 0, 0, 0.1363], ["Pd", "3b", 0, 0, 0.5], ["Pd", "6c", 0, 0, 0.333], ["Pd", "18h", 0.1656, 0.8344, 0.2497]], "relaxed_in": "r²SCAN", "starting_structure": "a calculated one from the Alexandria database"}, "values": {"filled_shells": {"La 5d": {"electrons_per_atom": 2.1, "centre_eV": -2.85, "lower_mark_eV": -4.5, "upper_mark_eV": -0.9}, "La 4f": {"electrons_per_atom": 0.2, "centre_eV": -2.32, "lower_mark_eV": -4.1, "upper_mark_eV": -0.8}, "Pd 4d": {"electrons_per_atom": 9.3, "centre_eV": -2.73, "lower_mark_eV": -4.4, "upper_mark_eV": -1.0}}, "states_at_the_fermi_level_per_eV_per_atom": 0.45, "mean_states_per_eV_per_atom_in_ranges_from_the_fermi_level": {"−1.5 to 0 eV": 1.06, "−0.3 to 0 eV": 0.61, "0 to 0.3 eV": 0.39, "0 to 1.5 eV": 0.53}, "shares_at_the_fermi_level_percent": {"Pd 4d": 53, "La 5d": 14, "Ca 3d": 3, "La 4f": 1, "the rest": 28}, "states_at_the_fermi_level_per_eV_per_atom_of_its_element": {"Ca 3d": 0.15, "La 5d": 0.39, "La 4f": 0.03, "Pd 4d": 0.32}}, "ground_state": {"method": "r²SCAN", "program": "our DFT code", "energy_above_hull_meV_per_atom": 57, "magnetic_order": "none"}, "notes_on_the_results": {"notes": ["Within 1.5 eV of the Fermi level the density of states, per eV and atom and averaged over about 0.1 eV, is highest (1.95) at −1.45 eV. Within 1.5 eV of the Fermi level it is lowest (0.25) at +0.35 eV.", "The remaining notes are on the crystal's structure and ground state.", "Another structure of this formula, one from Alexandria in space group P4/mmm, lies 34 meV per atom below the crystal."]}, "run_times": {"this_property": ["Our DFT code, r²SCAN single point with density of states, 2 runs (12 atoms, 8×8×8 k-mesh, 14×14×14 k-mesh for the density of states): 25 to 26 s each on 16 vCPUs (AMD EPYC).", "Of these, the runs added for the analysis of the shells (methods run: r²SCAN) used 6.9 vCPU-minutes.", "Of these, the runs added for the analysis of the Fermi level (methods run: r²SCAN) used 6.7 vCPU-minutes.", "A calculation may also rest on runs that weren't added for it."]}}